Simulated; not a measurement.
{"material": "Ru on CdS(000-1)", "family": "semiconductors under one contact", "design": {"semiconductor": "CdS", "face": "(000-1)", "contact": "Ru"}, "name": "Ru on CdS(000-1)", "semiconductor": "CdS", "semiconductor_face": "(000-1)", "contact": "Ru", "contact_structure": "hcp", "contact_space_group": "P6_3/mmc", "spin": "none, so any magnetic order is left out", "terminating_element": null, "segregated_element": null, "method": "Periodic cells of alternating semiconductor and contact, each with two interfaces and its own orientation of the contact, which takes the strain. The learned potential PET-MAD chose each cell's endings and arrangement. Our DFT code then relaxed all but the semiconductor's middle in r²SCAN (PAW, 480 eV). A barrier joins r²SCAN's Fermi level to the bulk's HSE06 band edges through the electrostatic potential in that middle, with spin–orbit coupling in the valence edge. It is the named face's, and the interface energy is the mean of that face's and the opposite one's. The interface energy is against the bulk semiconductor and the strained contact, whose strain energy is the learned potential's, at the chemical potentials given, which are in the middle of any range that is left free, and against the pure element for any added atoms. That with no reservoir has each cell at the potentials that favour it least, of those that the two crystals allow. A relaxation has settled once its forces are under 0.12 eV/Å and the next step promises under 0.03 eV, or once they are under 0.35 eV/Å and two steps have gained under 0.03 eV.", "check_against_measurements": {"summary": "The calculated electron barriers were compared with 84 published values, for cleanly laid metals and a few silicides on 16 semiconductors, and their difference between two semiconductors under one contact was 0.42 eV off (root mean square), or 0.38 eV without two partly finished cases. Diamond, SiC, GaN and ZnO were then set aside, as their barriers had been 0.6 to 1.2 eV off in separate checks of changing the contact, and on the other eleven it was 0.30 eV off, against 0.58 eV for predicting none, with barriers that were 0.16 eV too low on average, and nearly 0.4 eV on ZnS, ZnTe and CdTe. The difference between two contacts on one III–V crystal was worse than predicting none, and so was that between two nitrides or other such compounds on Si or Ge. On Ge, counting a later comparison, six of the seven contacts that were calculated under 0.35 eV measure 0.49 to 0.60. The ordered alloys, InAs, GaSb, AlSb, AlP, BP, BAs, BeTe, CdSe, the polar faces of CdS, compound contacts on any of these but Si and Ge, hole barriers, interface energies and the effect of changing the face are unchecked.", "properties": {"electron barrier": {"bar": "missed, with an error in a change of 0.42 eV, against a bar of 0.40 and 1.50 for predicting no change, once two partly finished cases are counted", "least_change_taken_as_resolved": "0.45 eV"}}, "failed": {"a barrier's change between two contacts on one III–V crystal": "an error in a change of 0.22 eV, against a bar of 0.40 and 0.17 for predicting no change", "a barrier's change between two nitrides or other such compounds on Si or Ge": "an error in a change of 0.36 eV, against a bar of 0.40 and 0.26 for predicting no change"}}, "notes": ["on this polar face the barrier is rough, as the potential's slope in the semiconductor's middle is followed in a straight line to the face", "every interface is clean and at 0 K; the search lets the outer 3 to 4 Å of each crystal mix, which for a reactive metal can take up most or all of the contact, as that may be only 11 Å thick", "the search is short and can miss the lowest arrangement, and the barriers have no image lowering or band bending", "the k-mesh is shifted to leave out the zone's centre, so states at a band's very edge aren't sampled; a negative barrier means that the Fermi level lies in the band, and its size is rough", "VASP supplied the band edges' small steps from the k-mesh to the true extrema, and the spin–orbit shift", "the search could add or remove outer atoms, so the element that meets the contact needn't be the one that usually ends this face"], "caution": "Some of these results are doubtful; see the notes after them.", "electron_barrier_eV": 0.97, "hole_barrier_eV": 1.19, "hse06_band_gap_eV": 2.16, "interface_energy_J_per_m2": 1.11, "interface_energy_with_no_reservoir_J_per_m2": 1.74, "values_are": "means over the cells", "cells_without_a_result": 0, "barrier_standard_error_eV": 0.1, "barrier_standard_error_is": "from the 0.14 eV by which such a contact's cells usually scatter", "chemical_potentials_against_the_elements_eV": {"Cd": -0.81, "S": -0.81, "Ru": 0.0}, "cells": [{"contact_face": "(0001)", "contact_strains_percent": [1.0, 1.0], "area_angstrom2": 45.2, "formula": "Cd20Ru56S25", "electron_barrier_eV": 1.05, "hole_barrier_eV": 1.12, "interface_energy_J_per_m2": 1.14, "rough_electron_barrier_at_the_opposite_face_eV": -0.38, "k_mesh": [4, 4, 1], "largest_force_eV_per_angstrom": 0.095, "relaxation_settled": true, "thickest_mixed_layer_angstrom": 0.0, "contact_atoms": 56, "contact_atoms_over_3.6_angstrom_from_the_semiconductors": 42, "structure_from_the_learned_potential": {"lattice_angstrom": [[6.256, 3.612, 0.0], [-6.256, 3.612, 0.0], [0.618, 2.321, 41.772]], "species": ["Ru", "Ru", "Ru", "Ru", "Ru", "Ru", "Ru", "Ru", "Ru", "Ru", "Ru", "Ru", "Ru", "Ru", "S", "S", "S", "S", "Cd", "Cd", "Cd", "S", "S", "S", "Cd", "Cd", "Cd", "S", "S", "S", "Cd", "Cd", "Cd", "S", "S", "S", "Cd", "Cd", "Cd", "S", "S", "S", "Cd", "Cd", "Cd", "S", "S", "S", "Cd", "Cd", "Cd", "S", "S", "S", "Cd", "Cd", "S", "S", "S", "Ru", "Ru", "Ru", "Ru", "Ru", "Ru", "Ru", "Ru", "Ru", "Ru", "Ru", "Ru", "Ru", "Ru", "Ru", "Ru", "Ru", "Ru", "Ru", "Ru", "Ru", "Ru", "Ru", "Ru", "Ru", "Ru", "Ru", "Ru", "Ru", "Ru", "Ru", "Ru", "Ru", "Ru", "Ru", "Ru", "Ru", "Ru", "Ru", "Ru", "Ru", "Ru"], "cartesian_positions_angstrom": [[-1.101, 3.847, -15.254], [4.266, 2.792, -15.24], [1.638, 3.29, -15.239], [0.72, 5.909, -15.232], [-0.146, 1.205, -15.224], [-2.876, 1.726, -15.212], [-3.757, 4.34, -15.131], [-1.375, 2.305, -13.254], [0.422, 4.333, -13.259], [-0.439, 6.922, -13.089], [3.06, 3.834, -13.042], [-2.208, 4.787, -13.013], [1.242, 1.783, -12.986], [-4.009, 2.803, -12.979], [4.338, 2.796, -11.428], [1.411, 3.508, -11.405], [-2.312, 3.121, -11.36], [-5.32, 3.805, -11.345], [2.085, 3.608, -8.879], [-6.254, 3.613, -8.898], [-2.1, 3.616, -8.82], [4.173, 4.79, -8.089], [-0.013, 4.828, -8.092], [2.088, 1.221, -8.052], [-4.17, 4.816, -5.5], [-2.085, 1.204, -5.5], [0.0, 4.816, -5.5], [-2.085, 3.612, -4.666], [0.0, 0.0, -4.666], [2.085, 3.612, -4.666], [-2.085, 3.612, -2.112], [0.0, 0.0, -2.112], [2.085, 3.612, -2.112], [-4.17, 4.816, -1.277], [-2.085, 1.204, -1.277], [0.0, 4.816, -1.277], [-4.17, 4.816, 1.277], [-2.085, 1.204, 1.277], [0.0, 4.816, 1.277], [-2.085, 3.612, 2.112], [0.0, 0.0, 2.112], [2.085, 3.612, 2.112], [-2.085, 3.612, 4.666], [0.0, 0.0, 4.666], [2.085, 3.612, 4.666], [-4.17, 4.816, 5.5], [-2.085, 1.204, 5.5], [0.0, 4.816, 5.5], [-0.036, 4.97, 8.024], [4.252, 4.787, 8.064], [-4.254, 4.752, 8.081], [2.05, 3.626, 8.758], [-2.054, 3.609, 8.892], [6.238, 3.641, 9.028], [1.383, 3.619, 11.147], [-1.33, 3.382, 11.294], [3.68, 4.673, 12.008], [0.784, 6.536, 12.114], [-3.342, 5.085, 12.146], [2.224, 5.566, 13.679], [1.289, 0.959, 13.714], [3.164, 3.092, 13.738], [0.36, 3.544, 13.772], [-2.207, 4.074, 13.886], [-1.373, 1.512, 13.919], [-0.454, 6.104, 13.93], [1.914, 4.068, 15.852], [0.19, 2.014, 15.899], [-2.576, 2.527, 15.918], [-5.213, 3.055, 15.92], [4.583, 3.559, 15.934], [-3.46, 5.109, 15.929], [-0.743, 4.559, 15.951], [2.211, 5.611, 18.04], [-2.249, 4.076, 18.052], [1.33, 0.976, 18.06], [-1.344, 1.504, 18.042], [-0.453, 6.139, 18.053], [3.1, 3.046, 18.038], [0.447, 3.553, 18.06], [-5.222, 3.04, 20.178], [-3.435, 5.108, 20.174], [0.138, 2.008, 20.177], [-2.546, 2.523, 20.167], [4.604, 3.557, 20.165], [1.926, 4.072, 20.175], [-0.754, 4.589, 20.174], [2.224, 5.617, 22.297], [-2.244, 4.077, 22.297], [1.336, 0.98, 22.304], [-1.352, 1.491, 22.289], [-0.461, 6.14, 22.302], [3.117, 3.041, 22.297], [0.439, 3.558, 22.302], [-5.216, 3.04, 24.415], [-3.424, 5.118, 24.439], [0.132, 2.005, 24.421], [-2.54, 2.525, 24.405], [4.587, 3.564, 24.426], [1.938, 4.065, 24.431], [-0.751, 4.584, 24.419]]}, "structure_relaxed_in_r2scan": {"lattice_angstrom": [[6.256, 3.612, 0.0], [-6.256, 3.612, 0.0], [0.614, 2.332, 41.738]], "species": ["Ru", "Ru", "Ru", "Ru", "Ru", "Ru", "Ru", "Ru", "Ru", "Ru", "Ru", "Ru", "Ru", "Ru", "S", "S", "S", "S", "Cd", "Cd", "Cd", "S", "S", "S", "Cd", "Cd", "Cd", "S", "S", "S", "Cd", "Cd", "Cd", "S", "S", "S", "Cd", "Cd", "Cd", "S", "S", "S", "Cd", "Cd", "Cd", "S", "S", "S", "Cd", "Cd", "Cd", "S", "S", "S", "Cd", "Cd", "S", "S", "S", "Ru", "Ru", "Ru", "Ru", "Ru", "Ru", "Ru", "Ru", "Ru", "Ru", "Ru", "Ru", "Ru", "Ru", "Ru", "Ru", "Ru", "Ru", "Ru", "Ru", "Ru", "Ru", "Ru", "Ru", "Ru", "Ru", "Ru", "Ru", "Ru", "Ru", "Ru", "Ru", "Ru", "Ru", "Ru", "Ru", "Ru", "Ru", "Ru", "Ru", "Ru", "Ru"], "cartesian_positions_angstrom": [[-1.079, 3.834, -15.249], [4.256, 2.797, -15.25], [1.645, 3.302, -15.249], [0.723, 5.912, -15.24], [-0.141, 1.217, -15.224], [-2.864, 1.721, -15.223], [-3.741, 4.358, -15.136], [-1.368, 2.284, -13.26], [0.435, 4.342, -13.256], [-0.416, 6.916, -13.108], [3.064, 3.842, -13.047], [-2.195, 4.753, -13.009], [1.228, 1.78, -12.972], [-4.001, 2.786, -12.973], [4.351, 2.789, -11.476], [1.421, 3.508, -11.412], [-2.307, 3.111, -11.37], [-5.317, 3.796, -11.372], [2.088, 3.591, -8.883], [-6.281, 3.601, -8.904], [-2.105, 3.624, -8.824], [4.161, 4.798, -8.077], [-0.009, 4.818, -8.08], [2.068, 1.204, -8.043], [-4.17, 4.816, -5.5], [-2.085, 1.204, -5.5], [0.0, 4.816, -5.5], [-2.085, 3.612, -4.666], [0.0, 0.0, -4.666], [2.085, 3.612, -4.666], [-2.085, 3.612, -2.112], [0.0, 0.0, -2.112], [2.085, 3.612, -2.112], [-4.17, 4.816, -1.277], [-2.085, 1.204, -1.277], [0.0, 4.816, -1.277], [-4.17, 4.816, 1.277], [-2.085, 1.204, 1.277], [0.0, 4.816, 1.277], [-2.085, 3.612, 2.112], [0.0, 0.0, 2.112], [2.085, 3.612, 2.112], [-2.085, 3.612, 4.666], [0.0, 0.0, 4.666], [2.085, 3.612, 4.666], [-4.17, 4.816, 5.5], [-2.085, 1.204, 5.5], [0.0, 4.816, 5.5], [-0.049, 4.945, 8.034], [4.242, 4.794, 8.069], [-4.256, 4.741, 8.09], [2.042, 3.614, 8.766], [-2.061, 3.601, 8.928], [6.224, 3.63, 9.005], [1.398, 3.577, 11.165], [-1.306, 3.363, 11.335], [3.658, 4.67, 12.051], [0.797, 6.556, 12.14], [-3.323, 5.074, 12.171], [2.254, 5.576, 13.709], [1.272, 0.979, 13.712], [3.181, 3.105, 13.739], [0.37, 3.535, 13.801], [-2.212, 4.066, 13.902], [-1.365, 1.518, 13.94], [-0.454, 6.108, 13.936], [1.917, 4.066, 15.862], [0.191, 2.007, 15.911], [-2.572, 2.53, 15.934], [-5.215, 3.067, 15.931], [4.595, 3.544, 15.939], [-3.458, 5.085, 15.957], [-0.749, 4.577, 15.945], [2.205, 5.608, 18.027], [-2.253, 4.078, 18.06], [1.318, 0.975, 18.052], [-1.357, 1.502, 18.013], [-0.453, 6.131, 18.055], [3.094, 3.051, 18.025], [0.436, 3.547, 18.063], [-5.213, 3.053, 20.168], [-3.425, 5.113, 20.17], [0.141, 2.005, 20.166], [-2.537, 2.52, 20.16], [4.616, 3.566, 20.155], [1.933, 4.081, 20.172], [-0.742, 4.589, 20.148], [2.213, 5.624, 22.279], [-2.251, 4.08, 22.284], [1.329, 0.984, 22.282], [-1.355, 1.493, 22.28], [-0.458, 6.146, 22.303], [3.112, 3.038, 22.267], [0.439, 3.554, 22.299], [-5.203, 3.044, 24.399], [-3.417, 5.134, 24.446], [0.141, 2.025, 24.415], [-2.535, 2.531, 24.376], [4.608, 3.574, 24.403], [1.94, 4.071, 24.402], [-0.75, 4.598, 24.392]]}}, {"contact_face": "(0001)", "contact_strains_percent": [2.8, 2.8], "area_angstrom2": 60.2, "formula": "Cd27Ru72S32", "electron_barrier_eV": 0.9, "hole_barrier_eV": 1.26, "interface_energy_J_per_m2": 1.08, "rough_electron_barrier_at_the_opposite_face_eV": -0.4, "k_mesh": [4, 4, 1], "largest_force_eV_per_angstrom": 0.103, "relaxation_settled": true, "thickest_mixed_layer_angstrom": 0.0, "contact_atoms": 72, "contact_atoms_over_3.6_angstrom_from_the_semiconductors": 54, "structure_from_the_learned_potential": {"lattice_angstrom": [[8.341, 0.0, 0.0], [4.17, 7.223, 0.0], [2.065, -0.604, 41.374]], "species": ["Ru", "Ru", "Ru", "Ru", "Ru", "Ru", "Ru", "Ru", "Ru", "Ru", "Ru", "Ru", "Ru", "Ru", "Ru", "Ru", "Ru", "Ru", "S", "S", "S", "S", "S", "Cd", "Cd", "Cd", "Cd", "S", "S", "S", "S", "Cd", "Cd", "Cd", "Cd", "S", "S", "S", "S", "Cd", "Cd", "Cd", "Cd", "S", "S", "S", "S", "Cd", "Cd", "Cd", "Cd", "S", "S", "S", "S", "Cd", "Cd", "Cd", "Cd", "S", "S", "S", "S", "Cd", "Cd", "Cd", "Cd", "S", "S", "S", "S", "Cd", "Cd", "Cd", "S", "S", "S", "Ru", "Ru", "Ru", "Ru", "Ru", "Ru", "Ru", "Ru", "Ru", "Ru", "Ru", "Ru", "Ru", "Ru", "Ru", "Ru", "Ru", "Ru", "Ru", "Ru", "Ru", "Ru", "Ru", "Ru", "Ru", "Ru", "Ru", "Ru", "Ru", "Ru", "Ru", "Ru", "Ru", "Ru", "Ru", "Ru", "Ru", "Ru", "Ru", "Ru", "Ru", "Ru", "Ru", "Ru", "Ru", "Ru", "Ru", "Ru", "Ru", "Ru", "Ru", "Ru", "Ru", "Ru"], "cartesian_positions_angstrom": [[5.564, 1.628, -15.152], [4.185, 4.017, -15.15], [2.806, 1.628, -15.152], [9.726, 4.04, -15.144], [6.985, 4.041, -15.143], [8.356, 6.415, -15.142], [5.607, 6.418, -15.126], [11.102, 6.416, -15.126], [8.355, 1.658, -15.126], [7.033, 0.78, -13.113], [4.186, 5.712, -13.112], [1.338, 0.782, -13.112], [5.513, 3.189, -13.037], [4.186, 0.892, -13.038], [2.861, 3.188, -13.037], [8.355, 3.177, -12.985], [6.92, 5.66, -12.985], [9.789, 5.656, -12.985], [6.838, 3.956, -11.414], [9.875, 3.955, -11.416], [8.357, 6.583, -11.417], [0.017, 0.017, -11.339], [4.187, 2.421, -11.314], [6.271, 3.623, -8.88], [8.351, 7.22, -8.876], [10.423, 3.624, -8.879], [12.522, 7.228, -8.786], [6.248, 1.221, -8.095], [2.114, 1.222, -8.096], [4.178, 4.8, -8.095], [8.348, 4.822, -8.031], [6.256, 1.204, -5.5], [8.341, 4.816, -5.5], [2.085, 1.204, -5.5], [4.17, 4.816, -5.5], [0.0, 0.0, -4.666], [10.426, 3.612, -4.666], [8.341, 7.223, -4.666], [6.256, 3.612, -4.666], [0.0, 0.0, -2.112], [10.426, 3.612, -2.112], [8.341, 7.223, -2.112], [6.256, 3.612, -2.112], [6.256, 1.204, -1.277], [8.341, 4.816, -1.277], [2.085, 1.204, -1.277], [4.17, 4.816, -1.277], [6.256, 1.204, 1.277], [8.341, 4.816, 1.277], [2.085, 1.204, 1.277], [4.17, 4.816, 1.277], [0.0, 0.0, 2.112], [10.426, 3.612, 2.112], [8.341, 7.223, 2.112], [6.256, 3.612, 2.112], [0.0, 0.0, 4.666], [10.426, 3.612, 4.666], [8.341, 7.223, 4.666], [6.256, 3.612, 4.666], [6.256, 1.204, 5.5], [8.341, 4.816, 5.5], [2.085, 1.204, 5.5], [4.17, 4.816, 5.5], [2.076, 1.143, 7.985], [4.238, 4.741, 8.074], [8.257, 4.743, 8.075], [6.249, 1.364, 8.079], [2.078, 3.543, 8.847], [12.483, 7.215, 8.847], [8.353, 7.217, 8.848], [6.248, 3.655, 9.045], [2.08, 2.76, 11.221], [3.652, 0.259, 11.257], [0.488, 0.27, 11.259], [6.24, 1.832, 11.889], [8.828, 4.989, 11.946], [3.659, 4.993, 11.945], [10.414, 5.818, 13.5], [2.072, 1.031, 13.529], [3.508, 3.414, 13.634], [8.98, 3.413, 13.634], [4.894, 1.073, 13.637], [7.589, 1.073, 13.64], [7.573, 5.83, 13.65], [4.913, 5.828, 13.652], [6.242, 3.374, 13.661], [6.243, 0.172, 15.66], [2.075, 2.603, 15.662], [0.715, 0.227, 15.672], [3.431, 0.226, 15.673], [3.455, 5.044, 15.688], [9.032, 5.043, 15.688], [7.633, 2.629, 15.701], [4.854, 2.626, 15.702], [6.244, 5.045, 15.724], [4.855, 1.01, 17.8], [7.644, 5.837, 17.812], [6.245, 3.424, 17.824], [2.075, 1.024, 17.804], [4.847, 5.837, 17.81], [3.461, 3.426, 17.805], [7.635, 1.01, 17.799], [10.416, 5.83, 17.806], [9.03, 3.425, 17.805], [3.468, 0.218, 19.908], [6.246, 5.034, 19.91], [4.854, 2.619, 19.908], [0.683, 0.218, 19.908], [3.467, 5.031, 19.911], [2.076, 2.624, 19.908], [6.246, 0.218, 19.908], [9.025, 5.031, 19.911], [7.638, 2.619, 19.908], [4.858, 1.017, 22.022], [7.638, 5.833, 22.016], [6.248, 3.423, 22.021], [2.077, 1.017, 22.016], [4.858, 5.833, 22.016], [3.468, 3.423, 22.011], [7.637, 1.017, 22.022], [10.418, 5.833, 22.01], [9.027, 3.423, 22.011], [3.465, 0.214, 24.118], [6.248, 5.034, 24.117], [4.845, 2.631, 24.128], [0.691, 0.214, 24.118], [3.468, 5.031, 24.114], [2.078, 2.623, 24.113], [6.248, 0.2, 24.127], [9.028, 5.031, 24.114], [7.652, 2.632, 24.127]]}, "structure_relaxed_in_r2scan": {"lattice_angstrom": [[8.341, 0.0, 0.0], [4.17, 7.223, 0.0], [2.069, -0.598, 41.352]], "species": ["Ru", "Ru", "Ru", "Ru", "Ru", "Ru", "Ru", "Ru", "Ru", "Ru", "Ru", "Ru", "Ru", "Ru", "Ru", "Ru", "Ru", "Ru", "S", "S", "S", "S", "S", "Cd", "Cd", "Cd", "Cd", "S", "S", "S", "S", "Cd", "Cd", "Cd", "Cd", "S", "S", "S", "S", "Cd", "Cd", "Cd", "Cd", "S", "S", "S", "S", "Cd", "Cd", "Cd", "Cd", "S", "S", "S", "S", "Cd", "Cd", "Cd", "Cd", "S", "S", "S", "S", "Cd", "Cd", "Cd", "Cd", "S", "S", "S", "S", "Cd", "Cd", "Cd", "S", "S", "S", "Ru", "Ru", "Ru", "Ru", "Ru", "Ru", "Ru", "Ru", "Ru", "Ru", "Ru", "Ru", "Ru", "Ru", "Ru", "Ru", "Ru", "Ru", "Ru", "Ru", "Ru", "Ru", "Ru", "Ru", "Ru", "Ru", "Ru", "Ru", "Ru", "Ru", "Ru", "Ru", "Ru", "Ru", "Ru", "Ru", "Ru", "Ru", "Ru", "Ru", "Ru", "Ru", "Ru", "Ru", "Ru", "Ru", "Ru", "Ru", "Ru", "Ru", "Ru", "Ru", "Ru", "Ru"], "cartesian_positions_angstrom": [[5.587, 1.614, -15.146], [4.184, 4.042, -15.147], [2.803, 1.626, -15.154], [9.727, 4.042, -15.15], [6.992, 4.043, -15.149], [8.36, 6.413, -15.153], [5.616, 6.418, -15.143], [11.103, 6.42, -15.132], [8.363, 1.667, -15.142], [7.037, 0.772, -13.13], [4.175, 5.72, -13.132], [1.326, 0.771, -13.132], [5.494, 3.179, -13.046], [4.182, 0.89, -13.04], [2.856, 3.191, -13.036], [8.351, 3.159, -12.98], [6.904, 5.659, -12.984], [9.784, 5.653, -12.991], [6.828, 3.949, -11.444], [9.865, 3.955, -11.428], [8.35, 6.576, -11.434], [0.012, 0.012, -11.338], [4.175, 2.416, -11.358], [6.274, 3.623, -8.883], [8.356, 7.221, -8.877], [10.431, 3.627, -8.874], [12.526, 7.233, -8.803], [6.252, 1.22, -8.078], [2.115, 1.222, -8.078], [4.182, 4.806, -8.077], [8.348, 4.821, -8.025], [6.256, 1.204, -5.5], [8.341, 4.816, -5.5], [2.085, 1.204, -5.5], [4.17, 4.816, -5.5], [0.0, 0.0, -4.666], [10.426, 3.612, -4.666], [8.341, 7.223, -4.666], [6.256, 3.612, -4.666], [0.0, 0.0, -2.112], [10.426, 3.612, -2.112], [8.341, 7.223, -2.112], [6.256, 3.612, -2.112], [6.256, 1.204, -1.277], [8.341, 4.816, -1.277], [2.085, 1.204, -1.277], [4.17, 4.816, -1.277], [6.256, 1.204, 1.277], [8.341, 4.816, 1.277], [2.085, 1.204, 1.277], [4.17, 4.816, 1.277], [0.0, 0.0, 2.112], [10.426, 3.612, 2.112], [8.341, 7.223, 2.112], [6.256, 3.612, 2.112], [0.0, 0.0, 4.666], [10.426, 3.612, 4.666], [8.341, 7.223, 4.666], [6.256, 3.612, 4.666], [6.256, 1.204, 5.5], [8.341, 4.816, 5.5], [2.085, 1.204, 5.5], [4.17, 4.816, 5.5], [2.078, 1.143, 7.991], [4.225, 4.755, 8.092], [8.27, 4.756, 8.091], [6.245, 1.363, 8.095], [2.079, 3.538, 8.85], [12.485, 7.227, 8.857], [8.353, 7.226, 8.86], [6.249, 3.667, 9.024], [2.079, 2.745, 11.242], [3.651, 0.252, 11.291], [0.481, 0.262, 11.291], [6.247, 1.857, 11.904], [8.841, 4.976, 11.939], [3.668, 4.975, 11.95], [10.426, 5.826, 13.499], [2.078, 1.027, 13.552], [3.5, 3.421, 13.657], [8.986, 3.425, 13.661], [4.918, 1.081, 13.663], [7.579, 1.083, 13.67], [7.594, 5.824, 13.649], [4.91, 5.831, 13.661], [6.247, 3.356, 13.7], [6.232, 0.174, 15.678], [2.058, 2.611, 15.669], [0.696, 0.215, 15.691], [3.439, 0.208, 15.677], [3.46, 5.042, 15.693], [9.009, 5.035, 15.696], [7.628, 2.623, 15.742], [4.837, 2.617, 15.737], [6.234, 5.028, 15.727], [4.854, 1.01, 17.788], [7.655, 5.846, 17.791], [6.25, 3.425, 17.82], [2.089, 1.031, 17.766], [4.857, 5.844, 17.794], [3.459, 3.434, 17.792], [7.646, 1.011, 17.791], [10.423, 5.831, 17.786], [9.044, 3.432, 17.796], [3.444, 0.209, 19.898], [6.235, 5.031, 19.891], [4.832, 2.613, 19.91], [0.684, 0.218, 19.89], [3.452, 5.025, 19.911], [2.061, 2.605, 19.904], [6.233, 0.204, 19.905], [9.007, 5.027, 19.92], [7.624, 2.612, 19.914], [4.88, 1.026, 22.018], [7.649, 5.837, 22.015], [6.254, 3.426, 22.016], [2.086, 1.027, 22.021], [4.865, 5.84, 22.006], [3.486, 3.436, 21.99], [7.642, 1.024, 22.018], [10.438, 5.849, 21.982], [9.035, 3.431, 21.987], [3.452, 0.209, 24.093], [6.236, 5.04, 24.085], [4.84, 2.629, 24.136], [0.689, 0.204, 24.087], [3.462, 5.026, 24.096], [2.062, 2.626, 24.092], [6.243, 0.199, 24.141], [9.02, 5.016, 24.099], [7.64, 2.627, 24.142]]}}], "notes_on_the_results": {"notes": ["in cells 1 and 2 the two interfaces together are rich in the semiconductor's anions, as the search could choose among a face's endings and add atoms; a real contact with fewer to draw on could have another barrier", "the search could add or remove atoms at the chemical potentials given, as if from a reservoir, and the interface energy includes what that gained; had the two crystals been their only source, with pure elements left over, the same cells would give 1.74 J/m², or less if those elements reacted in turn", "the calculated gap is 0.2 to 0.4 eV narrower than the measured one"]}, "run_times": ["structure search with the learned potential PET-MAD, 2 runs (101 to 131 atoms): 433 to 546 s each on 16 vCPUs (Intel Xeon).", "r²SCAN relaxation in our DFT code, 2 runs (101 to 131 atoms): 98 to 152 s each on 16 vCPUs (AMD EPYC).", "r²SCAN single point in our DFT code (101 atoms): 340 s on 16 vCPUs (AMD EPYC).", "r²SCAN single point in our DFT code (131 atoms): 226 s on 16 vCPUs (AMD EPYC)."]}